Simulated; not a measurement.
{"formula": "Ca2CoWO6", "space_group": "P2_1/c", "property": "surface energy and band edges", "of": {"face": "(0 0 1)", "termination": "half a plane of Ca2O2, with 2 O at 1.50 Å beneath it as cut"}, "method": {"name": "r²SCAN+U (U = 2.3 eV on Co and 3 eV on W) on a slab, with HSE06 for the band edges that are marked so", "program": "dft", "known_error": "Magnets with a gap are untested, and on ten faces of other crystals ionisation energies were on average 0.8 eV too low in r²SCAN and 0.4 eV off in HSE06, and up to 1.7 and 1.1 too low. No slab in those tests had a U."}, "notes": ["The slab was started in the crystal's magnetic order, and no other was tried at the face.", "The band edges are the crystal's own, and leave out the face's states in the gap.", "The moments are sizes, for each element's outermost atoms, however deep those lie. Each is within a sphere whose radius is about 0.4 of its atom's shortest bond, so a change in that bond at the face changes the value by that alone.", "The cut leaves half of one plane on each side, and a face that ends in a whole plane can have very different values.", "The cut breaks 26.5 Ca–O (2.36 to 2.75 Å) and 6.6 Co–O (2.09 Å) bonds per nm², for the two new faces together.", "The slab is bare and stoichiometric. A learned potential (PET-OMat) chose its cut and starting positions, from which r²SCAN+U relaxed it, with its middle held. A reconstruction may have been missed.", "The values leave out spin–orbit coupling.", "The remaining notes are on the crystal's structure and ground state.", "In our tests on oxides, the gap in r²SCAN with a U missed measured ones by 0.5 eV on average, and was about as often too wide as too narrow.", "r²SCAN+U can choose the wrong magnetic order, or give one to a crystal that really has none."], "caution": "Some of these results are doubtful; see the notes after them.", "structure": {"cell": {"a": 5.405, "b": 5.592, "c": 9.391, "beta": 124.8}, "sites": [["Ca", "4e", 0.2335, 0.0557, 0.7474], ["Co", "2a", 0, 0, 0], ["W", "2d", 0.5, 0, 0.5], ["O", "4e", 0.1678, 0.1923, 0.455], ["O", "4e", 0.2596, 0.7173, 0.4468], ["O", "4e", 0.3554, 0.0319, 0.2608]], "relaxed_in": "r²SCAN+U (U = 2.3 eV on Co and 3 eV on W)", "starting_structure": "a measured one from the Crystallography Open Database", "slab": {"atoms": 120, "thickness_A": 23.1, "surface_cell": {"a": 5.59, "b": 10.81, "gamma": 90.0}}}, "values": {"surface_energy_J_per_m2": 1.36, "ionisation_energy_eV": 3.95, "electron_affinity_eV": 1.09, "ionisation_energy_hse06_eV": 4.37, "electron_affinity_hse06_eV": 0.78, "gap_at_face_eV": 2.7, "empty_surface_states_below_conduction_bottom_eV": 0.17, "tensile_surface_stress_averaged_over_directions_N_per_m": 1.0, "outer_atoms_move_out_from_slab_middle_A": {"O": 0.03, "Ca": -0.33}, "moment_within_spheres_of_topmost_atoms_μB": {"Co": 2.52}, "their_moment_within_spheres_in_the_crystal_μB": {"Co": 2.62}}, "ground_state": {"method": "r²SCAN+U", "program": "dft", "energy_above_hull_meV_per_atom": 0, "magnetic_order": "antiferromagnetic"}, "notes_on_the_results": {"notes": ["The lowest of the face's empty states lies only 1.25 eV under the vacuum level, and so may reach well outside the face.", "In HSE06 the crystal and the slab may have their open shells in different states, so its band edges are less sure.", "In the slab's middle, the orbitals that have a U started from the crystal's own filling. Near its faces they went on from a thinner slab's, which had started from that too. The free atoms were slightly shaken. Some or all of the outer Co ions ended in another filling than the crystal's. The outer ions' other fillings weren't searched, and one may lie lower.", "Another cut of this face gives 1.33 J/m², as the mean of its two sides."]}, "run_times": {"this_property": ["The learned potential PET-OMat, first guess at the structure, which DFT may not use (40 atoms): 9 s on 4 vCPUs (Intel Xeon).", "The learned potential PET-OMat, screening and relaxations of candidate slabs, 4 runs: from 93 s (at most 96 atoms, 1 face) to 12 min (at most 200 atoms, 9 faces) on 16 vCPUs, summing to 19 min.", "r²SCAN+U relaxation in a fixed cell, 11 runs (spin-polarised): from 2.0 min (40 atoms, 32 k-points, 6 steps) to 9.8 min (120 atoms, 6 k-points, cell with vacuum, 6 steps) on 16 vCPUs (AMD EPYC), summing to 56 min.", "r²SCAN+U single point, 16 runs (spin-polarised): from 27 s (40 atoms, 32 k-points) to 11 min (120 atoms, 8 k-points, cell with vacuum) on 16 vCPUs (AMD EPYC), summing to 48 min.", "r²SCAN+U single point with band energies, 5 runs (spin-polarised): from 12 s (40 atoms, 16 k-points, bands at 1 k-point) to 13 min (120 atoms, 8 k-points, bands at 22 k-points, cell with vacuum) on 16 vCPUs (AMD EPYC), summing to 45 min.", "HSE06 single point with band energies (40 atoms, 16 k-points, bands at 2 k-points, spin-polarised): 2.0 min on 32 vCPUs (AMD EPYC).", "HSE06 single point, 4 runs (80 atoms, spin-polarised, cell with vacuum): from 3.4 h (4 k-points) to 4.7 h (6 k-points) on 32 vCPUs (AMD EPYC), summing to 15 h.", "HSE06 single point, with its SCF unconverged (80 atoms, 6 k-points, spin-polarised, cell with vacuum): 10 min on 32 vCPUs (AMD EPYC).", "Together these used 539 vCPU-hours.", "These runs were for 4 cuts of its faces together."]}}